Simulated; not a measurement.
{"formula": "CaNiZn", "space_group": "Imma", "property": "optical response and colour of a metal", "method": {"name": "r²SCAN", "program": "dft", "known_error": "In our tests on 21 metals, its reflectance near 633 nm missed the measured one by 4 percentage points in the median, but by 19 to 28 in copper, TiN and AuAl₂, and in an earlier test by 38 in VN."}, "notes": ["The spectrum is that of independent particles, without local fields or spin–orbit coupling. The free electrons' damping isn't calculated, but taken as 0.1 eV. The transitions between bands are smeared by 0.1 eV, and their lifetimes, which would smooth peaks and dips, are left out.", "A reflectance is a flat surface's at normal incidence, and the colour is that of its mirror reflection in daylight. They and ε are means over polarisations. The film is free-standing and has that mean ε, and the sunlight is AM1.5G. The sphere is far smaller than the wavelength, and a value for a range is a mean over photon energy.", "The lowest plasmon is taken as the first energy at which ε₁ rises through zero with an ε₂ under 2, or under 5 if that zero is sharp. The strongest peak of energy loss can lie far higher. Over 8 eV ε₁ often grazes zero, so the plasmon can be many eV wide, and another zero could have counted. Its energy hasn't been tested against measurement."], "caution": "The crystal's structure or ground state is in some doubt; see the notes after the results.", "structure": {"cell": {"a": 5.324, "b": 5.367, "c": 7.186}, "sites": [["Ca", "4e", 0, 0.25, 0.6336], ["Ni", "4a", 0, 0, 0], ["Zn", "4c", 0.25, 0.25, 0.25]], "relaxed_in": "r²SCAN", "starting_structure": "a calculated one from the Alexandria database"}, "values": {"unscreened_plasma_energy_of_free_electrons_eV": 4.61, "least_unscreened_plasma_energy_over_polarisations_eV": 3.93, "polarisation_of_plasmon_and_onset": "along c", "lowest_plasmon_eV": 11.39, "interband_onset_eV": null, "reflectance_percent": {"450 nm": 56, "550 nm": 57, "633 nm": 58, "650 nm": 58}, "permittivity_at_633_nm": {"ε1": -5.5, "ε2": 14}, "interband_ε2": {"0.5 eV": 64, "0.75 eV": 46, "1 eV": 31, "1.25 eV": 22, "1.5 eV": 16, "2 eV": 14, "3 eV": 8.7, "5 eV": 2.9}, "plasmonic_quality_−ε1/ε2_at_633_nm": 0.39, "colour_CIELAB": {"L*": 80, "a*": 0, "b*": 1, "C*": 1}, "sunlight_absorbed_by_an_opaque_piece_percent": 34, "daylight_through_a_10_nm_film_percent": 31, "width_of_hyperbolic_range_eV": 0.0, "absorption_of_a_small_sphere_in_water_um2_per_um3": {"400 to 700 nm": 23, "700 to 1350 nm": 6.0}, "mean_interband_ε2_from_800_to_2500_nm": 33}, "ground_state": {"method": "r²SCAN", "program": "dft", "energy_above_hull_meV_per_atom": 49, "magnetic_order": "none"}, "notes_on_the_results": {"notes": ["The free electrons' plasma energy is 4.61 eV (4.9 along a, 3.9 along b and 5.0 along c). The plasmon is given for light polarised along c, where the crystal conducts best. That polarisation's ε₁ first rises through zero at 6.94 eV, but with an ε₂ of 3.0 that is too damped to count as a plasmon. With such a loss a zero counts only if its width is under a fifth of its energy, and this one's width is 4.15 eV. The lowest zero that is sharp, or has little loss, is the plasmon at 11.39 eV.", "For light polarised along c, the ε₂ of the transitions between bands is already over 1 at 0.3 eV, the lowest energy that is looked at, so no onset is given. A clear window, in which it stays under 1 just above the plasmon, is looked for only where the plasmon lies under 5 eV.", "At 633 nm, by axis, ε is −0.31 + 15i along a, −6.7 + 15i along b and −9.6 + 13i along c. Depending on the polarisation, it reflects 49% along a, 60% along b and 65% along c, a contrast of 16 points.", "Between 0.5 and 5 eV, a small sphere of it in water absorbs with its most prominent peak at 4.71 eV, where its cross-section for each volume is 121 μm² per μm³ and ε is −2.8 + 3.5i for the polarisation that absorbs most. The sphere's plasmon needs ε₁ near −3.5 and a small ε₂.", "From 4.91 eV to 6.11 eV, ε₁ is negative for one polarisation and positive for another, and that is the widest of several such stretches. But to count as hyperbolic it has to be larger in size than ε₂ in both, and no such range is 0.05 eV wide. Within that stretch it comes nearest at 5.64 eV, where ε is −0.67 + 3.2i along a, 0.87 + 3.3i along b and −0.72 + 2.7i along c.", "The remaining notes are on the crystal's structure and ground state.", "Another structure of this formula, one built by analogy with a form of CaPdZn, in space group Pnma, lies 13 meV per atom below the crystal."]}, "run_times": {"this_property": ["r²SCAN single point with independent-particle optics (6 atoms, 576 k-points, 288-point k-mesh for the optics, 93 bands, k·p interpolation between the k-points): 86 s on 4 vCPUs (Intel Xeon)."]}}